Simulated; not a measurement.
{"property": "capture of carriers at a defect's level", "host": "β-Ga₂O₃", "formula": "Ga2O3", "space_group": "C2/m", "defect": "Be on a site of Ga next to C on a site of O", "symbol": "Be_Ga–C_O", "level": "(0/-1)", "lies_on": "site 1 of Ga's 2 kinds (4 O at a mean 1.84 Å in the crystal) and site 3 of O's 3 kinds (3 Ga at a mean 1.87 Å in the crystal)", "series": ["Capture at the levels of Be_Ga–C_O in β-Ga₂O₃", "Capture at the (0/-1) level of Be_Ga in β-Ga₂O₃, alone and with a neighbouring defect", "Capture at the (0/-1) level of C_O in β-Ga₂O₃, alone and with a neighbouring defect"], "method": "Every value is calculated by DFT, and not measured, in our plane-wave PAW DFT code. Each is under its method's name: the screened hybrid HSE06; DD-r²SCAN, which is r²SCAN with a share of 1/ε∞ = 0.265 of unscreened exact exchange; the middle-range hybrid HISS; or plain r²SCAN, whose gap is too narrow. The cell has 170 sites, on r²SCAN's lattice, with one mean-value k-point and smooth cutoffs centred on 510 eV (HSE06 and HISS) and 540 eV (DD-r²SCAN and r²SCAN). Each charge's start came from a search of many sites, shapes and spins in r²SCAN and HSE06, on an earlier build. HSE06 relaxed those starts. To find two states that a downhill path joins, one charge's structure is then given the other charge and relaxed. Each method relaxed both states at those spins, and followed each along the line through the minima, with closed shells kept unpolarised. Lower electronic states were searched for at both minima's structures, and not at the other points. The points take a looser SCF tolerance than the default, which moved a test's energy by under 0.2 meV. Where the carrier leaves its orbital on the defect, the difference of the two curves is extended as a straight line. Levels have Kumagai and Oba's correction (Phys. Rev. B 89, 195205), and count from that method's own band edges. The ions beyond the cell are added, as a second vibration that a point charge displaces, to the relaxation energies, Huang–Rhys factors, light, barriers and cross-sections. Cross-sections follow Alkauskas, Yan and Van de Walle (Phys. Rev. B 90, 075202), on each method's anharmonic curves. All take HSE06's electron–phonon coupling with the bands within 26 meV of the edge, uncorrected for the cell's charge, and a point charge's Sommerfeld factor at HSE06's harmonic mean mass. That analysis is by our own code. There is no spin–orbit coupling, dispersion term, vibrational entropy or narrowing of the gap by vibrations.", "lab_check": {"result": "This kind missed most of the marks that were set before it was compared with measurements. Only its levels passed. The figures are HSE06's, mostly for Si, Ge and GaN, and no gate oxide or silicon nitride was checked.", "levels": "Passed in HSE06 and DD-r²SCAN, and missed in the other two. 55 of 57 were found, and missed by 0.13 eV on average (10% of the gap), and by up to 0.67. DD-r²SCAN's missed by 0.13, HISS's by 0.18 and r²SCAN's by 0.28. Differences within a host missed by 0.14 eV, which is 90% of their mean size, though those over 0.2 eV had the right sign in 93% of pairs. The only three in oxides (Ga₂O₃ and ZnO) were all about 0.4 eV too shallow (34 to 71% of their depth). HSE06's gaps of GaN and AlN are 8% too narrow, and the other hybrids' 5 to 16% too wide. Oxides' gaps may be further off.", "relaxation_energies": "Missed. 20 were too large by 0.17 eV on average (53% of the measured mean), as an offset and not a factor, and the other hybrids' were larger still. In GaN about 0.07 eV of that comes from how the measured ones are defined. Changes within a host were good to 28%, and those over 0.1 eV had the right sign in 96% of pairs. Ten phonon energies were 37% too low, largely as they leave out the ions beyond the cell.", "light": "Missed. All 16 energies were too low, by 0.45 eV on average (17%; DD-r²SCAN's missed by 12% and HISS's by 11%) and by up to 1.3 in ZnO, though changes over 0.2 eV within a host all had the right sign. Ten widths in GaN were within 11% on average, but their order was unreliable.", "cross_sections": "Missed badly. 30 of 44 got a value. The 16 that release under three times their relaxation energy were off by a median factor of 10, and by up to 10⁵. The other 14 were off by a median factor of about 6,000, and by up to 10¹⁰ or more, nearly all too low, as were all 7 at attractive centres.", "barriers": "Missed. The cross-sections' own had a value for only 11, which missed by 0.02 eV on average, or as much as their size. Of the 16 classical barriers on the curves, 8 were under 0.1 eV, and the rest were 0.12 to 2.3 eV. So a high barrier or a small cross-section here doesn't show that the real capture is slow."}, "known_error": "A random sample, of 69 levels of 25 defects, was repeated in HSE06 in a cell about twice as large, at one k-point. In gaps over 2 eV the levels moved by 0.3% of the gap on average, the relaxation energies by 1.5% of their mean and the barriers by 5% of theirs. In narrower gaps those were 1.3%, 7% and 27%, the last mostly in a few cases. Cross-sections typically moved under twofold, but at worst by over 10⁵ (in Ge). By the later, fuller set of those repeats, about one in nine distances between the minima, and one in seven Huang–Rhys factors, moved by 10% or more. Searching 26 crossings in all coordinates changed their barriers by about 20% of their mean, and lowered 5 by over 0.1 eV. In a small cell, VASP's HSE06 repeated 172 sums of the two relaxation energies to 0.3% of their mean in the wider gaps, and to 0.5% in the narrower. In one more it ended in another electronic state, and was 55% higher. A barrier that rests on an extended curve is rough. Searching 61 defects again, with three times the random moves, found a lower state at 7 of their 183 stable charges (4%).", "definitions": "Q is the mass-weighted distance along the straight line from the higher charge's minimum (x = 0) to the lower's (x = 1). A charge's relaxation energy is its energy at the other's structure above its own minimum. Its phonon energy is from the cell's curvature along Q about that minimum, and its Huang–Rhys factor counts the phonons in its relaxation. A barrier on the curves is the least classical energy at which the two states meet, with the carrier at its band's edge. Tunnelling or a crossing off the line can make a real activation energy far lower, and a repulsive centre's field adds to it. Marcus's is (released − λ)²/4λ, for the mean relaxation energy λ, where the two are within twofold. A capture is inverted if it releases more than the final charge's relaxation energy. Light's energies are vertical ones, between the level and that band's edge. They're given where they lie in the gap and both charges keep the carrier on the defect, and don't show that it glows. A width is at half height, for a Gaussian. It takes one vibration along the line for all those in the cell, and so is narrower than they would give wherever soft and stiff ones both take part. A cross-section is for direct capture by many phonons alone, into one final structure, and is the coefficient over √(3kT/m), with the density-of-states mass. It leaves out capture through excited or hydrogen-like states, other vibrations, Auger capture and light, so a real one can be far larger. The carrier is taken to be in its band, though many oxides trap holes by themselves. A host's atom between the sites, with an empty site beside it, has sometimes just swung aside by about 1 Å, with its bonds whole. A small v is a vacancy.", "notes_with_values_in_HSE06_unless_they_name_another_method": ["In this host HSE06 traps a hole with no defect, about 0.24 eV from its band's edge. So a defect binds one only by as much as its level is deeper than that.", "Some of these results are doubtful; see the notes after them."], "band_gap_eV": {"HSE06": 4.21, "DD-r²SCAN": 5.54, "HISS": 5.39, "r²SCAN": 3.02}, "level_above_valence_band_eV": {"HSE06": 3.09, "DD-r²SCAN": 3.96, "HISS": 3.86, "r²SCAN": 2.23}, "distance_between_the_minima_u½Å": {"HSE06": 2.29, "DD-r²SCAN": 2.39, "HISS": 2.43, "r²SCAN": 2.27}, "longest_move_of_an_atom_Å": {"HSE06": 0.29, "DD-r²SCAN": 0.31, "HISS": 0.33, "r²SCAN": 0.3}, "part_of_each_relaxation_energy_from_ions_beyond_the_cell_eV": 0.3, "states": [{"charge": 0, "net_spin_μB": 1, "structure_in_HSE06": "One C lies 0.71 Å from a 3-fold site of O, with 1 O at 1.47 Å and 2 Ga at 1.96 to 1.99 Å. One Be lies on a 4-fold site of Ga, with 3 O at 1.60 to 1.67 Å. Those two atoms are 2.35 Å apart.", "relaxation_energy_eV": {"HSE06": 1.56, "DD-r²SCAN": 1.75, "HISS": 1.77, "r²SCAN": 1.48}, "phonon_energy_meV": {"HSE06": 45, "DD-r²SCAN": 47, "HISS": 45, "r²SCAN": 47}, "Huang_Rhys_factor": {"HSE06": 32.0, "DD-r²SCAN": 35.0, "HISS": 36.0, "r²SCAN": 29.0}}, {"charge": -1, "net_spin_μB": 0, "structure_in_HSE06": "One C lies 0.54 Å from a 3-fold site of O, with 1 O at 1.68 Å, 1 Be at 1.82 Å and 2 Ga at 1.93 to 1.97 Å. One Be lies on a 4-fold site of Ga, with 3 O at 1.65 to 1.78 Å and 1 C at 1.82 Å. Those two atoms are 1.82 Å apart.", "relaxation_energy_eV": {"HSE06": 1.74, "DD-r²SCAN": 1.89, "HISS": 1.92, "r²SCAN": 1.65}, "phonon_energy_meV": {"HSE06": 58, "DD-r²SCAN": 59, "HISS": 60, "r²SCAN": 56}, "Huang_Rhys_factor": {"HSE06": 29.0, "DD-r²SCAN": 31.0, "HISS": 31.0, "r²SCAN": 28.0}}], "electron_capture": {"reaction": "Be_Ga–C_O(0) + e⁻ → Be_Ga–C_O(-1)", "centre": "neutral", "energy_released_eV": {"HSE06": 1.12, "DD-r²SCAN": 1.58, "HISS": 1.53, "r²SCAN": 0.79}, "barrier_on_the_curves_eV": {"HSE06": 0.06, "DD-r²SCAN": 0.01, "HISS": 0.02}, "Marcus's_barrier_eV": {"HSE06": 0.04, "DD-r²SCAN": 0.01, "HISS": 0.01, "r²SCAN": 0.1}, "absorbed_light_that_frees_the_carrier_eV": {"HSE06": 2.68, "DD-r²SCAN": 3.34, "HISS": 3.31, "r²SCAN": 2.27}, "doubts_on_the_cross_section": "With the coupling at Be_Ga–C_O(0) instead, HSE06 gives 5.7e-17 cm².", "direct_multiphonon_cross_section_at_300_K_cm²": {"HSE06": 3.6e-18, "DD-r²SCAN": 1.9e-17, "HISS": 1.5e-17, "r²SCAN": 3.4e-19}, "its_range_among_the_hybrids_in_decades": 0.7, "in_HSE06": {"coupling_eV_per_u½Å": 0.0025, "coupling_taken_at": "Be_Ga–C_O(-1)", "Sommerfeld_factor_at_300_K": 1.0, "coefficient_at_300_K_cm³_per_s": 8.2e-11, "cross_section_cm²": {"150 K": 3.4e-18, "450 K": 3.9e-18}, "its_activation_energy_near_300_K_eV": 0.01}}, "hole_capture": {"reaction": "Be_Ga–C_O(-1) + h⁺ → Be_Ga–C_O(0)", "centre": "attractive", "energy_released_eV": {"HSE06": 3.09, "DD-r²SCAN": 3.96, "HISS": 3.86, "r²SCAN": 2.23}, "barrier_rests_on_an_extended_curve_in": "HSE06, DD-r²SCAN, HISS and r²SCAN", "Marcus's_barrier_eV": {"HSE06": 0.31, "DD-r²SCAN": 0.63, "HISS": 0.55, "r²SCAN": 0.07}, "emitted_light_eV": {"HSE06": 1.53, "DD-r²SCAN": 2.2, "HISS": 2.08, "r²SCAN": 0.75}, "its_width_at_0_K_eV": {"HSE06": 0.63, "DD-r²SCAN": 0.67, "HISS": 0.68, "r²SCAN": 0.58}, "doubts_on_the_cross_section": "An attractive centre often captures much faster through its hydrogen-like states.", "direct_multiphonon_cross_section_at_300_K_cm²": {"HSE06": 5.9e-18, "DD-r²SCAN": 2e-21, "HISS": 1.6e-20, "r²SCAN": 7.9e-15}, "its_range_among_the_hybrids_in_decades": 3.5, "in_HSE06": {"coupling_eV_per_u½Å": 0.019, "coupling_taken_at": "Be_Ga–C_O(0)", "Sommerfeld_factor_at_300_K": 28.0, "coefficient_at_300_K_cm³_per_s": 3.6e-11, "cross_section_cm²": {"150 K": 4.8e-18, "450 K": 1.4e-17}, "its_activation_energy_near_300_K_eV": 0.04}}, "agreement_between_methods": {"the_level_lies": {"in the gap's upper half": "HSE06, DD-r²SCAN, HISS and r²SCAN"}, "the_lower_barrier_on_the_curves_is": {"the electron's": "HSE06, DD-r²SCAN and HISS", "neither, within 0.05 eV or both too high": "r²SCAN"}, "the_electron's_capture_is": {"not inverted": "HSE06, DD-r²SCAN, HISS and r²SCAN"}, "the_hole's_capture_is": {"inverted": "HSE06, DD-r²SCAN, HISS and r²SCAN"}, "range_of_λ_among_the_hybrids_as_percent_of_its_mean": 11}, "atoms_in_HSE06": {"orbital_that_takes_the_carrier": "By Löwdin's projections at x = 0.5 and one k-point, which can make like atoms differ, it has 67% on C1 (mostly p) and 5% on Be1 (mostly p), and 1% on the half of the atoms that is furthest from the defect.", "bonds_and_near_distances_that_change_most_Å_from_0_to_-1": ["C1–Be1 2.349 → 1.818", "C1–O1 1.469 → 1.679", "O3–Be1 1.606 → 1.736", "O4–Be1 1.669 → 1.779", "Ga4–O1 2.232 → 2.132", "Ga5–O5 2.201 → 2.275"], "columns": "atom | place at x = 0, in Å from the defect's middle | move to x = 1, in Å | moments at x = 0 and 1, in μB | Bader charges likewise", "nearest_atoms": ["C1 | -0.57 -0.89 -0.50 | 0.08 0.18 0.19 | 0.60 0.00 | -0.44 -1.06", "Be1 | 0.57 0.89 0.50 | -0.19 -0.17 -0.14 | 0.07 0.00 | 1.75 1.73", "O1 | -0.22 -0.85 -1.93 | 0.05 0.02 -0.03 | 0.07 0.00 | -1.24 -1.20", "O2 | -0.48 2.07 0.21 | -0.04 0.03 -0.02 | 0.02 0.00 | -1.46 -1.44", "O3 | 0.82 0.67 2.08 | -0.03 -0.02 -0.02 | 0.01 0.00 | -1.48 -1.44", "O4 | 1.72 0.69 -0.69 | 0.04 0.04 -0.06 | 0.03 0.00 | -1.46 -1.42", "Ga1 | 0.43 -2.29 0.43 | -0.07 0.02 -0.01 | 0.05 0.00 | 1.80 1.74", "Ga2 | -2.52 -0.79 -0.10 | 0.07 -0.03 0.00 | 0.03 0.00 | 1.87 1.82", "Ga3 | -1.06 -2.45 -2.81 | 0.05 0.06 0.04 | 0.02 0.00 | 1.96 1.96", "Ga4 | 2.01 -0.84 -2.08 | -0.05 0.03 0.01 | 0.01 0.00 | 2.02 2.03", "Ga5 | 0.55 2.15 3.32 | 0.01 -0.03 -0.05 | 0.00 0.00 | 2.04 2.03", "O5 | 0.39 3.72 4.85 | 0.00 0.02 0.01 | 0.00 0.00 | -1.35 -1.35"]}, "curves_in_HSE06": {"columns": "x | Q in u½Å | the cell's energy in eV above its own minimum, of Be_Ga–C_O(0) | of Be_Ga–C_O(-1). Brackets mark a point that the curve leaves out, as one charge's electrons are changing their state there or before it, and a dash one that wasn't obtained.", "points": ["-1.36 | -3.12 | 2.602 | –", "-1.02 | -2.33 | 1.410 | –", "-0.68 | -1.55 | 0.611 | (3.104)", "-0.34 | -0.77 | 0.146 | (2.305)", "0.00 | 0.00 | 0.000 | 1.440", "0.25 | 0.57 | 0.078 | 0.869", "0.50 | 1.15 | 0.310 | 0.419", "0.75 | 1.72 | 0.701 | 0.115", "1.00 | 2.29 | 1.267 | 0.000", "1.28 | 2.94 | (2.072) | 0.191", "1.49 | 3.41 | – | 0.643", "1.69 | 3.87 | – | 1.451", "1.87 | 4.29 | – | 2.661"]}, "host_crystal": {"primitive_cell_Å": ["0.0000 3.0398 0.0000", "-1.3888 0.0000 5.6410", "6.1283 -1.5199 0.0022"], "supercell_matrix": [[-2, -2, -1], [-4, 1, 0], [1, -1, -2]], "nearest_image_Å": 12.6, "means_over_directions_in_r²SCAN": {"optical_permittivity": 3.78, "static_permittivity": 11.0, "mean_longitudinal_optical_phonon_meV": 80}, "masses_of_one_band_and_valley_in_HSE06": {"electron": {"density_of_states": 0.27, "harmonic_mean": 0.27}, "hole": {"density_of_states": 3.7, "harmonic_mean": 3.6}}}, "notes_on_the_results": {"notes_with_values_in_HSE06_unless_they_name_another_method": ["Be_Ga–C_O(0) is never the lowest charge (a negative U), by at least 0.11 eV: +1 and -1 are equal at 3.20 eV from the valence band's edge.", "In the search for starts this pair at -1 lay above its separated parts at every Fermi level, so there it isn't bound, and would last only while they can't move."]}, "run_times": ["HSE06 relaxation and search for lower electronic states in our DFT code, 3 runs (170 atoms): 25 to 30 s each on one H100.", "HSE06 in our DFT code: both charges' relaxations, the points of both curves, and the searches for lower electronic states (170 atoms): 218 s on one H100.", "HSE06 relaxation of the perfect supercell, and band edges in the primitive cell, in our DFT code (170 atoms): 19 s on one H200.", "HSE06 electron–phonon couplings with the band edges in our DFT code (170 atoms): 168 s on one H100.", "DD-r²SCAN in our DFT code: both charges' relaxations, the points of both curves, and the searches for lower electronic states (170 atoms): 266 s on one H100.", "DD-r²SCAN relaxation of the perfect supercell, and band edges in the primitive cell, in our DFT code (170 atoms): 17 s on one H200.", "HISS in our DFT code: both charges' relaxations, the points of both curves, and the searches for lower electronic states (170 atoms): 276 s on one H100.", "HISS relaxation of the perfect supercell, and band edges in the primitive cell, in our DFT code (170 atoms): 51 s on one H200.", "r²SCAN in our DFT code: both charges' relaxations, the points of both curves, and the searches for lower electronic states (170 atoms): 1,099 s on 32 vCPUs (AMD EPYC 9755).", "r²SCAN relaxation of the perfect supercell, and band edges in the primitive cell, in our DFT code (170 atoms): 20 s on 32 vCPUs (AMD EPYC)."]}